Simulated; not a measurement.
{"series": "F on As's site in GaAs, at each charge, as a scatterer of heat", "what_changes": "the charge", "about": "These values are gathered from the members' own records, and the series may have further members that aren't given here. A pair of members is compared in the methods that have both. The methods disagree on it if two put it in opposite orders, each by more than any stated margin, and it's otherwise too close to tell if one is within that margin. Signs are counted likewise. A percentage is null where the mean size is within the margin. Agreement between methods doesn't show that they're right.", "quantities": [{"quantity": "the thermal resistivity that 1e20 defects per cm³ add at 300 K, in m K/kW", "methods_and_checks": ["Each value is from VASP's force constants in that method, our T-matrix for one defect, and phono3py's Boltzmann equation, with our own sum over the three lowest branches. HSE06 and PBEsol take part of their force constants from r²SCAN, so the three aren't independent. Scattering by free carriers is left out, and for dopants that give them the measured added resistivity is typically four times r²SCAN's. For other impurities r²SCAN's is typically off by a factor of 1.6, either way. Both missed our pass mark of 1.5. Defects nearly always lower the conductivity, so the tally of signs says little here."], "members": [{"member": "a charge of +2", "note": "In r²SCAN the guest has moved 0.8 Å off the site of the As that it replaces, so it isn't a plain substitution.", "r²SCAN": 31.6, "HSE06": 29.1, "PBEsol": 34.9}, {"member": "a charge of 0", "note": "In r²SCAN the guest has moved 1.2 Å off the site of the As that it replaces, so it isn't a plain substitution, and is more like an interstitial beside a vacancy.", "r²SCAN": 25.8, "HSE06": 25.1, "PBEsol": 29.0}], "agreement": {"all methods": {"on_each_member's_sign": {"agree": 2, "disagree": 0}, "on_each_pair's_order": {"agree": 1, "disagree": 0}}, "HSE06 against r²SCAN": {"on_each_member's_sign": {"agree": 2, "disagree": 0}, "on_each_pair's_order": {"agree": 1, "disagree": 0}, "mean_difference": -1.6, "mean_absolute_difference_as_percent_of_the_mean_size": 5.6, "mean_absolute_difference_in_changes_between_members_as_percent_of_their_mean_size": 31.0}, "PBEsol against r²SCAN": {"on_each_member's_sign": {"agree": 2, "disagree": 0}, "on_each_pair's_order": {"agree": 1, "disagree": 0}, "mean_difference": 3.25, "mean_absolute_difference_as_percent_of_the_mean_size": 11.3, "mean_absolute_difference_in_changes_between_members_as_percent_of_their_mean_size": 1.7}}}, {"quantity": "the fall in the conductivity, as a mean over directions, at 300 K with 1e20 defects per cm³, in per cent", "methods_and_checks": ["Each value is from VASP's force constants in that method, our T-matrix for one defect, and phono3py's Boltzmann equation, with our own sum over the three lowest branches. HSE06 and PBEsol take part of their force constants from r²SCAN, so the three aren't independent. Scattering by free carriers is left out, and for dopants that give them the measured added resistivity is typically four times r²SCAN's. For other impurities r²SCAN's is typically off by a factor of 1.6, either way. Both missed our pass mark of 1.5. Defects nearly always lower the conductivity, so the tally of signs says little here."], "members": [{"member": "a charge of +2", "note": "In r²SCAN the guest has moved 0.8 Å off the site of the As that it replaces, so it isn't a plain substitution.", "r²SCAN": 57.7, "HSE06": 57.7, "PBEsol": 56.3}, {"member": "a charge of 0", "note": "In r²SCAN the guest has moved 1.2 Å off the site of the As that it replaces, so it isn't a plain substitution, and is more like an interstitial beside a vacancy.", "r²SCAN": 52.7, "HSE06": 54.1, "PBEsol": 51.7}], "agreement": {"margin": 1.0, "all methods": {"on_each_member's_sign": {"agree": 2, "disagree": 0}, "on_each_pair's_order": {"agree": 1, "disagree": 0}}, "HSE06 against r²SCAN": {"on_each_member's_sign": {"agree": 2, "disagree": 0}, "on_each_pair's_order": {"agree": 1, "disagree": 0}, "mean_difference": 0.7, "mean_absolute_difference_as_percent_of_the_mean_size": 1.3, "mean_absolute_difference_in_changes_between_members_as_percent_of_their_mean_size": 28.0}, "PBEsol against r²SCAN": {"on_each_member's_sign": {"agree": 2, "disagree": 0}, "on_each_pair's_order": {"agree": 1, "disagree": 0}, "mean_difference": -1.2, "mean_absolute_difference_as_percent_of_the_mean_size": 2.2, "mean_absolute_difference_in_changes_between_members_as_percent_of_their_mean_size": 8.0}}}, {"quantity": "the guest's mean stiffness against being moved alone, as a change in per cent from that of the atom that it replaces", "methods_and_checks": ["Each value is from VASP's force constants in that method, our T-matrix for one defect, and phono3py's Boltzmann equation, with our own sum over the three lowest branches. HSE06 and PBEsol take part of their force constants from r²SCAN, so the three aren't independent. Scattering by free carriers is left out, and for dopants that give them the measured added resistivity is typically four times r²SCAN's. For other impurities r²SCAN's is typically off by a factor of 1.6, either way. Both missed our pass mark of 1.5."], "members": [{"member": "a charge of +2", "note": "In r²SCAN the guest has moved 0.8 Å off the site of the As that it replaces, so it isn't a plain substitution.", "r²SCAN": -72.0, "HSE06": -74.0, "PBEsol": -72.0}, {"member": "a charge of 0", "note": "In r²SCAN the guest has moved 1.2 Å off the site of the As that it replaces, so it isn't a plain substitution, and is more like an interstitial beside a vacancy.", "r²SCAN": -69.0, "HSE06": -70.0, "PBEsol": -70.0}], "agreement": {"margin": 2.0, "all methods": {"on_each_member's_sign": {"agree": 2, "disagree": 0}, "on_each_pair's_order": {"agree": 0, "disagree": 0, "too_close_to_tell": 1}}, "HSE06 against r²SCAN": {"on_each_member's_sign": {"agree": 2, "disagree": 0}, "on_each_pair's_order": {"agree": 1, "disagree": 0}, "mean_difference": -1.5, "mean_absolute_difference_as_percent_of_the_mean_size": 2.1, "mean_absolute_difference_in_changes_between_members_as_percent_of_their_mean_size": 33.3}, "PBEsol against r²SCAN": {"on_each_member's_sign": {"agree": 2, "disagree": 0}, "on_each_pair's_order": {"agree": 0, "disagree": 0, "too_close_to_tell": 1}, "mean_difference": -0.5, "mean_absolute_difference_as_percent_of_the_mean_size": 0.7, "mean_absolute_difference_in_changes_between_members_as_percent_of_their_mean_size": 33.3}}}]}